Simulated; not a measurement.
{"fragment": "CH3CHCH2", "formula": "C3H6", "face": "Ti₅Si₃(0001)", "about": "Part of a network of reactions for the thermal atomic layer deposition of Ti5Si3 on itself. The slab was cut from the crystal at rev-vdW-DF2's lattice (a = 7.444, c = 5.105 Å), and is 7.7 Å thick, with its lowest 53% of atoms held and Si and Ti outermost. In rev-vdW-DF2 it had the lowest surface energy of 13 endings of 3 low-index faces that aren't polar, each in its smallest cell, at chemical potentials midway between those of the film's equilibria with its two neighbouring solids. It's a magnet in rev-vdW-DF2, with up to 0.3 μB on an atom, and the learned potentials that proposed its structures take no spin. In rev-vdW-DF2's tests of this slab with Cl, CO and an adatom, a finer k-mesh than the energies' moved an energy of adsorption by up to 0.005 eV (0.2%), and more held layers by 0.08 eV (3.8%), where the percentages are of those energies' mean size. The moments lie in the slab's held underside, and the calculated crystal has none. They vary by a few μB a cell with the method and the k-mesh, at little cost in energy. r²SCAN+rVV10 would make the clean slab a stronger magnet, and 10 meV an atom lower than without spin, but that state isn't used.", "method": "Plane-wave PAW DFT. rev-vdW-DF2 made the structures and vibrations, from starts that learned potentials proposed, and r²SCAN+rVV10, optB88-vdW and RPBE are single points on those structures. optB88-vdW is close kin to rev-vdW-DF2, so their agreement shows little, and RPBE has no dispersion, so it binds large fragments too weakly. A star marks what is adsorbed. Each fragment is alone in its cell on a clean face, where a film that grows is crowded and rough. Energies are electronic, with no zero-point energy unless they say so. The slab is Ti54Si36, with its lowest 48 atoms held, in a cell of 1.44 nm² by 25 Å, with a dipole correction. Its k-mesh is 2×2 shifted for structures and 3×3 shifted for energies, which are extrapolated from a Gaussian smearing of 0.2 eV. Each energy had a search for lower electronic states. rev-vdW-DF2's also tested for a magnet, and the other methods have spin only where it found one. Free molecules and solids were relaxed in rev-vdW-DF2 too, in cells and meshes of their own, and each method has one cutoff for them and the slab. Atoms count as bonded within 1.22 times the sum of their covalent radii plus 0.1 Å, and hollows of different stacking aren't told apart. Wavenumbers are with the slab held still, so by the reduced mass the stretch of a bond to one of its atoms is too low, by up to about half where that atom is much the lighter.", "search": "The learned potential PET-MAD relaxed 112 starts, which were made by docking it at random sites. It then tried 64 changes to the lowest. Another learned potential relaxed 144 more starts. DFT relaxed 5 of the proposed structures.", "known_errors": ["Against 9 binding energies of H, O and small molecules on Ru, Rh and Ir, derived from measurements, the mean absolute error was 0.33 eV (29% of the mean size) in rev-vdW-DF2, 0.49 (43%) in r²SCAN+rVV10, 0.33 (29%) in optB88-vdW and 0.29 (25%) in RPBE. In rev-vdW-DF2, all of them were too strong. RPBE's error is mostly that of NH₃ and two alkanes, which it binds too weakly or not at all. In rev-vdW-DF2, 7 differences between them of over 0.2 eV (0.61 on average) were 25% off, and 100% had the right sign. So rev-vdW-DF2 missed our pass mark (0.2 eV and 25%, with differences under 50% off and 85% right in sign). Trends between faces are barely tested. No measured case had a halogen, a precursor or a large ligand, or was on Mo or a compound.", "A random 75 early fragments were searched again, about three times as hard and from another seed. In rev-vdW-DF2 that found a state over 0.1 eV lower (3% of a mean formation energy) in 6 of them, by at most 0.8 eV. The larger ones among them had had about 50 to 65 starts on PET-MAD, where later ones have 112."], "first_starts_that_became_something_else_on_PET-MAD": {"CH3CCH2* + H*": 1}, "adsorption_energy_eV": {"reaction": "CH3CHCH2(g) → CH3CHCH2*", "rev-vdW-DF2": -1.87, "r²SCAN+rVV10": -2.01, "optB88-vdW": -1.81, "RPBE": -0.86, "range": "1.15 eV, 70% of their mean size (0.20 eV without RPBE)", "signs": "agree"}, "formation_energy_eV": {"reaction": "3 CH4(g) → CH3CHCH2* + 3 H2(g)", "rev-vdW-DF2": 0.97, "r²SCAN+rVV10": 1.16, "optB88-vdW": 0.99, "RPBE": 2.17, "range": "1.20 eV, 91% of their mean size (0.19 eV without RPBE)", "signs": "agree"}, "desorption": {"about": "Whole, by detailed balance with an ideal gas, assuming that every collision sticks with no barrier, on 15 sites a nm². It may react sooner. The adsorbate's atoms vibrate harmonically on a rigid slab, with imaginary modes and those under 50 cm⁻¹ raised to that, which understates the entropy of what is loosely bound.", "°C": [200, 300, 400], "rev-vdW-DF2_zero_point_change_on_adsorbing_eV": -0.02, "free_energy_of_adsorption_at_10_Pa_eV": {"rev-vdW-DF2": [-0.58, -0.31, -0.04], "r²SCAN+rVV10": [-0.73, -0.45, -0.19], "optB88-vdW": [-0.53, -0.26, 0.01], "RPBE": [0.42, 0.69, 0.96]}, "log10_rate_constant_per_s": {"rev-vdW-DF2": [-2.1, 1.3, 3.7], "r²SCAN+rVV10": [-3.6, 0.1, 2.6], "optB88-vdW": [-1.5, 1.8, 4.1], "RPBE": [8.6, 10.1, 11.2], "range": [12.2, 10.0, 8.6], "range_without_RPBE": [2.1, 1.7, 1.5]}}, "in_rev-vdW-DF2": {"bonded": "C to 3 Ti; H to 1 Ti (×2); C to 1 Ti", "bonds_to_the_slab_Å": {"C1–Ti(s)": [2.32, 2.36, 2.38], "H2–Ti(s)": [2.09], "H3–Ti(s)": [2.06], "C4–Ti(s)": [2.16]}, "own_bonds_Å": {"C1–H2": 1.14, "C1–H3": 1.14, "C1–C4": 1.48, "C4–H5": 1.1, "C4–C6": 1.51, "C6–H7": 1.1, "C6–H8": 1.11, "C6–H9": 1.1}, "bader_charge_e": -0.88, "bader_charges_e": {"C1": -0.51, "H2": -0.06, "H3": -0.07, "C4": -0.26, "H5": 0.01, "C6": 0.04, "H7": 0.0, "H8": -0.01, "H9": -0.01}, "work_function_eV": {"clean": 4.54, "with_it": 4.41}, "d_band_centre_of_the_bonded_atoms_when_clean_eV": 0.95, "moment_of_the_cell_μB": {"clean": 2.07, "with_it": 3.21}, "largest_move_of_a_slab_atom_Å": 0.2, "wavenumbers_cm-1": "88 126 189 201 268 311 385 481 704 715 861 991 1002 1103 1118 1168 1275 1320 1353 1420 1439 2520 2601 2893 2955 2967 2992", "poses_and_their_eV_above_it_on_the_structures_mesh": [["C to 3 Ti; H to 1 Ti (×2); C to 1 Ti", 0.0], ["C to 3 Ti; H to 1 Ti (×2); C to 1 Ti (×2)", 0.03], ["C to 1 Ti (×2); C to 3 Ti; H to 1 Ti (×2)", 0.04], ["C to 1 Si and 1 Ti; H to 1 Ti (×3); C to 3 Ti; C to 1 Ti", 0.07], ["C to 2 Ti (×2); H to 1 Ti (×2); C to 1 Ti", 0.21]], "structure_Å": "C1 0.00 0.00 1.44; H2 -0.98 0.46 1.79; H3 -0.05 -1.09 1.77; C4 1.12 0.71 2.08; H5 1.92 0.04 2.43; C6 0.87 1.86 3.04; H7 1.74 2.53 3.10; H8 0.66 1.49 4.06; H9 0.01 2.47 2.71; Ti(s) 0.02 -1.71 -0.19; Ti(s) -1.50 0.89 -0.19; Ti(s) 1.55 0.91 -0.03"}, "doubts": ["Some of these results are doubtful; see the notes after them."], "notes_on_the_results": {"doubts": ["It has no spin in r²SCAN+rVV10, which would make the slab a stronger magnet. Its energy includes rev-vdW-DF2's change with spin less the clean slab's, of -0.03 eV.", "It had the program's warning on its electronic state: unconfirmed state."]}, "run_times": ["a search for a fragment's poses with the learned potential PET-MAD (99 atoms): 834 s on 16 vCPUs (Intel Xeon).", "relaxations with a learned potential, and not DFT (99 atoms): 25 s on one shared H100.", "rev-vdW-DF2 relaxation of a slab, 6 runs (90 to 99 atoms): 360 to 1,013 s each on 16 vCPUs (AMD EPYC, Intel Xeon).", "rev-vdW-DF2 single point on a slab, with a search for lower electronic states, 6 runs (90 to 99 atoms): 38 to 9,352 s each on 16 vCPUs (AMD EPYC, Intel Xeon).", "r²SCAN+rVV10 single point on a slab, with a search for lower electronic states, 2 runs (90 to 99 atoms): 210 to 334 s each on 16 vCPUs (AMD EPYC, Intel Xeon).", "optB88-vdW single point on a slab, with a search for lower electronic states, 2 runs (90 to 99 atoms): 476 to 889 s each on 16 vCPUs (AMD EPYC).", "RPBE single point on a slab, with a search for lower electronic states, 2 runs (90 to 99 atoms): 986 to 1,175 s each on 16 vCPUs (AMD EPYC).", "rev-vdW-DF2 force constants of an adsorbate by finite differences in the DFT code, 2 runs (99 atoms): 1,078 to 1,504 s each on 16 vCPUs (AMD EPYC)."]}